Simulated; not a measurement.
{"formula": "HgCdSeS", "space_group": "R3m", "property": "point defect", "of": {"defect": "Hg vacancy"}, "method": {"name": "HSE06 supercell at one k-point, with the atoms held where r²SCAN+rVV10 left them after a search in PBEsol, and corrected for its size", "program": "VASP 6.6.1, with our DFT code for the band gap and the permittivities, and pydefect 0.10.1 for the correction"}, "notes": ["Only the nearest neighbours are listed, so longer bonds may be left out.", "The remaining notes are on the crystal's structure and ground state.", "The ground state's two gaps alone don't show whether spin–orbit coupling has inverted the bands."], "caution": "Some of these results are doubtful; see the notes after them.", "values": {"host_band_gap_eV": 0.69, "stable_charges": [2, 0, -2], "further_charges_may_be_stable": true, "transition_levels": [{"charges": "+2/0", "above_valence_band_eV": 0.3, "below_conduction_band_eV": 0.39}, {"charges": "0/-2", "above_valence_band_eV": 0.48, "below_conduction_band_eV": 0.21}]}, "structure": {"cell": {"a": 4.239, "c": 20.782}, "sites": [["Hg", "3a", 0, 0, 0], ["Cd", "3a", 0, 0, 0.4917], ["Se", "3a", 0, 0, 0.6192], ["S", "3a", 0, 0, 0.1227]], "relaxed_in": "r²SCAN+rVV10", "starting_structure": "a calculated one from the Alexandria database"}, "ground_state": {"method": "r²SCAN+rVV10", "program": "our DFT code", "energy_above_hull_meV_per_atom": 37, "magnetic_order": "none"}, "notes_on_the_results": {"notes": ["Charges from +2 to −2 were calculated, in a supercell of 48 atoms whose images lie 11.2 Å apart. There, at one mean-value k-point, away from Γ, VASP relaxed 23 defect structures with PBEsol, and then, with r²SCAN+rVV10, the best at each charge that the defect held. A relaxation stops, often at its first step in the second functional, once it is predicted to gain under 4 meV more in the first or 8 meV in the second, and that gain is counted. One that runs out of steps may have up to 50 meV left. The size correction (after Kumagai and Oba) uses a static permittivity of 13.1 to 15.6 by axis, from our DFT code's perturbation theory with r²SCAN. That functional gives this crystal a direct gap of only 0.21 eV, so the permittivity is a rough one, from a coarse k-mesh that avoids the points of high symmetry.", "VASP then ran HSE06 on three of the defect's structures and on the perfect cell, with the atoms held. Those are the states that were stable in r²SCAN or might become so, and the hybrid hasn't tested any other charge. The valence-band top is the perfect cell's highest level, moved by r²SCAN's step from its k-point to the true top, and the gap of 0.7 eV is HSE06's by our DFT code. These values leave out spin–orbit coupling, which narrows the ground state's gap by 0.08 eV.", "As the Fermi level rises through the gap, the defect's charge goes from +2 to 0, then −2. (+2/0) lies 0.30 eV above the valence-band top and 0.39 eV below the conduction-band bottom. It takes more than one electron at once (negative U), and there the charge +1 lies at most 0.30 eV higher (as 0 with a free hole). (0/−2) lies 0.48 eV above the valence-band top and 0.21 eV below the conduction-band bottom. It takes more than one electron at once, and there the charge −1 lies at most 0.21 eV higher (which is what a free electron adds to the charge of 0), so the size of any negative U isn't known.", "Counting from the valence-band top, the study from r²SCAN+rVV10's energies, in the same gap, has (+2/0) at 0.12 eV; (0/−2) at 0.35 eV.", "At a charge of −2, its nearest S (at first 2.55 Å away) moves about 0.15 Å inwards, and its 3 nearest Se (at first 2.64 Å away) move about 0.45 Å inwards. At a charge of 0, one Se atom nearby moves 1.1 Å towards the site, and then has 1 Se at 2.43 Å, 1 Hg at 2.68 Å and 1 Cd at 2.73 Å, while one other Se atom moves 0.8 Å towards the site. At a charge of +2, one Se atom nearby moves 2.0 Å towards the site, and then has 2 Se at 2.39 Å.", "At a charge of 0 or above, the vacancy's holes can bond the anions around it in many ways. So further starting structures brought those anions together, or moved one towards the empty site. The most promising new structures, if any, were also relaxed in r²SCAN+rVV10, and count where it finds them clearly lower. A still lower one isn't ruled out. That near the conduction-band bottom, and at so high a charge, (0/−2) may not lie in the gap at all, given the error of the correction for the cell's size.", "The remaining notes are on the crystal's structure and ground state.", "In r²SCAN+rVV10, a gap as narrow as this crystal's is often half the real one, or less."], "on_the_method": {"known_error": "This sort of defect wasn't checked systematically, but donors' levels deeper than 0.1 eV were 0.3 eV from measured ones on average, and anion vacancies' 0.5 eV."}}, "run_times": {"this_property": ["Our DFT code, r²SCAN single point, 2 runs (4 atoms): 6 s (108 k-points) and 12 s (392 k-points) on 4 vCPUs (AMD EPYC).", "Our DFT code, r²SCAN single point with band energies, 4 runs (4 atoms, 242 k-points): from 7 s (bands at 12 k-points) to 20 s (bands at 150 k-points) on 4 vCPUs (AMD EPYC), summing to 45 s.", "Our DFT code, HSE06 single point with band energies, 2 runs (4 atoms, 196 k-points): 29 s (bands at 1 k-point) and 58 s (bands at 3 k-points) on 16 vCPUs (AMD EPYC).", "Our DFT code, r²SCAN single point with band energies (4 atoms, 196 k-points, bands at 4 k-points): 8 s on 4 vCPUs (Intel Xeon Platinum 8488C).", "Our DFT code, r²SCAN DFPT permittivity and Born charges with their ground state (4 atoms, 108 k-points): 4.6 min on 4 vCPUs (Intel Xeon Platinum 8259CL).", "Our DFT code, r²SCAN DFPT Γ-point phonons with their ground state (4 atoms, 108 k-points): 3.9 min on 4 vCPUs (Intel Xeon 6975P-C).", "pydefect, finite-size charge corrections, 22 runs: 2 to 4 s each on 4 vCPUs, summing to 53 s.", "Its runs, timed or not, include those on the perfect crystal, and the semilocal search for the defect's structures."]}}